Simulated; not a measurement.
{"formula": "Th2Co2Au", "space_group": "Cmmm", "property": "Mössbauer parameters", "of": {"nucleus": "197Au"}, "method": {"name": "r²SCAN", "program": "dft", "known_error": "Those of linear gold(I) were 11 to 38% too small, and those of square-planar gold(III) up to 1.9 mm/s off, most of all where the measured one is near zero."}, "notes": ["Spin–orbit coupling is left out, which can move the gradients at and beside Th and Au. In our tests it moved some heavy elements' by next to nothing, and Bi's in Bi₂Se₃ by over half.", "The line was fitted to shifts from −1.47 to +2.45 mm/s, so one outside that range may be further off.", "The remaining notes are on the crystal's structure and ground state.", "r²SCAN puts the magnetic metals Cr, Fe and Co too low in energy beside many of their compounds, so one that has been made can seem unstable, most of all where that element is among its competing phases."], "caution": "The crystal's structure or ground state is in some doubt; see the notes after the results.", "structure": {"cell": {"a": 3.829, "b": 14.278, "c": 3.682}, "sites": [["Th", "4i", 0, 0.1399, 0], ["Co", "4j", 0, 0.3148, 0.5], ["Au", "2c", 0.5, 0, 0.5]], "relaxed_in": "r²SCAN", "starting_structure": "a guess, made by putting other elements into another crystal's structure, and relaxing or resizing it with learned potentials"}, "values": {"sites": {"Au": {"isomer_shift_mm_per_s": null, "quadrupole_splitting_mm_per_s": -4.51, "Vzz_1e21_V_per_m2": -42.5, "asymmetry": 0.07, "Vzz_axis": "along b (towards a neighbouring Co)"}}}, "ground_state": {"method": "r²SCAN", "program": "dft", "energy_above_hull_meV_per_atom": 16, "magnetic_order": "none"}, "notes_on_the_results": {"notes": ["The parameters are for atoms at rest. Velocities are for the γ ray of 77.3 keV. The splitting has the sign of eQVzz, for the ground level's tabulated quadrupole moment Q of +547 mb (Stone, IAEA, INDC(NDS)-0833, 2021).", "At Au the isomer shift comes out as +5.92 mm/s.", "By Löwdin's projections in the DFT code, Au's d orbitals hold 9.56 electrons, and dxy + dx²−y² − (dxz + dyz)/2 − dz² is +0.07, with z along the axis of Vzz. These counts move charge from anions to cations, so they compare only between sites with like neighbours, and to about 0.03 electron. A positive imbalance makes Vzz more positive, but uneven p orbitals, which aren't counted, often outweigh it.", "The isomer shift is against a source in Pt, from the density at the nucleus by a straight line that is fitted to the measured shifts of 12 sites. It misses those by nearly a fifth of their range, so the shift isn't given as a value.", "The remaining notes are on the crystal's structure and ground state.", "Learned potentials relaxed some other structures of this formula and put them higher, and DFT didn't calculate them, so one may still be lower."]}, "run_times": {"this_property": ["r²SCAN single point with electric field gradients (5 atoms, 3,822 k-points): 81 s on 4 vCPUs (Intel Xeon).", "r²SCAN single point with electric field gradients on a coarser k-mesh as a check (5 atoms, 1,872 k-points): 42 s on 4 vCPUs (Intel Xeon).", "r²SCAN single point (5 atoms, 896 k-points): 16 s on 4 vCPUs (AMD EPYC).", "Together these used 9.3 vCPU-minutes."]}}